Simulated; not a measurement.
{"stack_from_the_bottom_up": "Rh(111) | CuAl(010)", "subject": "The electrical resistance and the adhesion of a clean, sharp join of two conductors, as at the floor of a via in a chip's wiring.", "series": ["Sharp joins with Rh(111) (what changes is the other conductor, and with it the match of the lattices)", "Sharp joins with CuAl(010) (what changes is the other conductor, and with it the match of the lattices)"], "method": {"structure": "Plane-wave PAW r²SCAN in our DFT code, at 0 K, with a smooth cutoff centred on 450 eV and no spin–orbit coupling. The slab has 107 atoms and 68 Å², with vacuum beyond it and a dipole correction. Its crystals share one plane lattice, at which each bulk was relaxed along the normal. Each lead's outer planes keep that bulk's spacing, and the upper ones move as one block. The rest was relaxed with 12 k-points in the plane and 0.2 eV of Gaussian smearing, without spin.", "search": "The learned potentials PET-MAD-XS and PET-MAD proposed forms, in 990 relaxations and short anneals. Those varied each crystal's translation and twin, and the number of each lead's atoms at its face (by whole formula units), which come from or go to its bulk. The first, independent searches ended 0.00 and 0.03 J/m² over PET-MAD's lowest, and others went on from their forms, so a lower one may well exist. r²SCAN relaxed 7 forms, and the lowest that kept both leads' crystals whole is given, whose start PET-MAD had put 0.02 J/m² over its own. The faces, their terminations and orientation, and the repeat were chosen, and not searched. The interfaces were kept sharp, so mixing and reaction weren't tried.", "resistance": "Landauer transmission at zero bias between two semi-infinite perfect crystals, from plane-wave PAW DFT in our DFT code, in r²SCAN, PBEsol and LAK (the meta-GGA of Lebeda, Aschebrock and Kümmel), all on one structure. The junction's potential comes from a slab of 212 atoms, with about 15 Å or more of each crystal, k-points that span 38 Å or more, a Gaussian smearing of 0.1 eV and no search for lower electronic states. Each crystal's potential comes from a bulk run of its own. The plane waves fade out smoothly around 450 eV in r²SCAN, 360 eV in PBEsol and 570 eV in LAK. The conductance per area, G, is averaged over the electrons' energies at 300 K, with the atoms at rest, and is summed over 72 inequivalent k-points in r²SCAN, on a fixed mesh of 14×10. With G₁ and G₂ the perfect crystals' ballistic conductances, the specific resistance is 1/G − (1/G₁ + 1/G₂)/2, a formula that takes the arriving electrons' directions to be randomised. 1 fΩ m² is 10⁻¹⁵ Ω m².", "adhesion": "The work of adhesion parts two materials. A bare lead is left with a perfect, pure face, for which any atoms come from or go to its bulk. Each half keeps the stack's plane lattice, and was shaken and relaxed by r²SCAN, with no search for reconstructions. The energies are single points with 28 k-points and 0.15 eV of smearing, extrapolated to none, each with a search for lower electronic states, which tries other magnetic orders in r²SCAN only. PBEsol and RPBE use r²SCAN's structures, scaled evenly to their own mean volume of the two leads."}, "checks_and_errors": {"resistance": "This method missed its lab check. On sharp joins of 27 pairs of elemental metals, the main method differed from the resistances measured in cold, mostly sputtered multilayers by a factor of 1.8 on average, with 16 too high, and several off by over threefold. A magnet counted by a quarter of the sum of its two spins' resistances. Without the 4 pairs that mix most in those samples the mean factor was 1.6. Where two pairs' measurements differ by over 75%, it ordered them rightly 83% of the time. Through a layer of h-BN it was many orders of magnitude under the one measurement, whose transferred sheet may not have been in clean contact. We found no usable measurement for a conducting liner, a residue or a compound's join. As a second code, SIESTA with TBtrans repeated 88 of our smaller junctions in PBEsol, on the same structures and by the same formula. Of those, 53 had a liner or residue, and 81 were drawn at random. It gave no result on 2 more. It hadn't finished 2 more. Our DFT code's whole resistance differed from SIESTA's by a median 1.9%, and by at most 17%.", "adhesion": "Works of adhesion missed our lab check, on 12 similar pairs, nearly all with Cu. Clean cells at 0 K differed from the measurements, most of which were made hot, by 99% of their size on average (10 too high).", "our_tests_of_these_stacks": "In 12 stacks, longer leads with refined k-points moved the resistance by under 4%, but by 9% through graphene. In eight, denser k-points moved the work by under 1%. Relaxing 4 Å more of each lead moved the work by up to 3%, and the resistance by up to 4% in six joins and by 5, 9 and 21% through three crystalline films. In 12 joins drawn at random, a search of twice the effort from another seed found a form over 0.01 J/m² lower once, by 0.02 J/m². Another orientation can change both values far more. ", "limits": "A real join is often rough, mixed or contaminated. A small repeat has no widely spaced misfit dislocations, and fixes the crystals' orientation and strain."}, "layers_in_r²SCAN": {"lower Rh": {"crystal": "fcc", "surface_cells": 11, "principal_strains_in_the_plane_percent": [1.3, -2.3], "strain_along_the_normal_percent": 0.3}, "upper CuAl": {"crystal": "space group C2/m", "axes_of_its_indices_A": [12.0, 4.1, 6.9], "surface_cells": 1, "principal_strains_in_the_plane_percent": [2.4, -1.3], "strain_along_the_normal_percent": -0.3, "least_angle_between_its_closest_rows_and_those_of_the_crystal_below_deg": 5}, "atoms_added_to_the_lower_and_the_upper_lead's_perfect_face": [0, 2]}, "resistance": {"by_method": {"r²SCAN": {"specific_resistance_fOhm_m2": 1.18, "conductance_per_fOhm_m2": 0.4546, "perfect_crystal's_ballistic_conductance_per_fOhm_m2": {"lower Rh": 2.24, "upper CuAl": 0.626}, "percent_of_channels_reflected": {"lower Rh": 79.7, "upper CuAl": 27.4}, "percent_that_must_reflect_for_want_of_a_channel_at_the_same_wavevector_of_this_cell": {"lower Rh": 72.0, "upper CuAl": 0.0}, "change_in_the_resistance_on_every_other_k_point_percent": -3.6}, "PBEsol": {"specific_resistance_fOhm_m2": 1.14, "conductance_per_fOhm_m2": 0.4645, "perfect_crystal's_ballistic_conductance_per_fOhm_m2": {"lower Rh": 2.22, "upper CuAl": 0.637}, "percent_of_channels_reflected": {"lower Rh": 79.1, "upper CuAl": 27.0}, "percent_that_must_reflect_for_want_of_a_channel_at_the_same_wavevector_of_this_cell": {"lower Rh": 71.0, "upper CuAl": 0.0}, "change_in_the_resistance_on_every_other_k_point_percent": -3.9}, "LAK": {"specific_resistance_fOhm_m2": 1.19, "conductance_per_fOhm_m2": 0.4506, "perfect_crystal's_ballistic_conductance_per_fOhm_m2": {"lower Rh": 2.25, "upper CuAl": 0.623}, "percent_of_channels_reflected": {"lower Rh": 80.0, "upper CuAl": 27.7}, "percent_that_must_reflect_for_want_of_a_channel_at_the_same_wavevector_of_this_cell": {"lower Rh": 72.0, "upper CuAl": 0.0}, "change_in_the_resistance_on_every_other_k_point_percent": -2.2}}, "range_across_methods_as_percent_of_their_mean": 4.5, "what_it_adds_to_a_via_of_10_by_10_nm_in_r²SCAN_ohm": 11.8, "specific_resistance_if_the_join_scattered_every_electron_at_random_from_r²SCAN's_leads_fOhm_m2": 1.02}, "adhesion": {"lower Rh | upper CuAl": {"work_of_adhesion_J_m2": {"r²SCAN": 4.19, "PBEsol": 4.37, "RPBE": 3.47}, "work_functions_of_the_parted_faces_in_r²SCAN_eV": {"lower half": 5.15, "upper half": 4.74}}}, "with_copper_for_comparison": {"Cu(111) | Rh(111)": {"specific_resistance_fOhm_m2": {"r²SCAN": 0.422, "PBEsol": 0.427, "LAK": 0.418}, "work_of_adhesion_J_m2": {"r²SCAN": 3.27, "PBEsol": 3.48, "RPBE": 2.46}}}, "bonds_and_charges_in_r²SCAN": {"lower Rh | upper CuAl": {"spacing_of_the_two_first_layers_A": 2.07, "their_ranges_of_heights_A": [0.16, 0.33], "pairs_of_the_two_materials": {"Rh-Al": {"shortest_A": 2.43, "within_3.16_A": {"per_nm2": 26.4, "mean_A": 2.51}}, "Rh-Cu": {"shortest_A": 2.6, "within_3.29_A": {"per_nm2": 22.0, "mean_A": 2.67}}}, "atoms_at_the_interface": {"lower Rh": {"Rh": {"atoms": 11, "mean_bader_charge_e": -0.63, "mean_hirshfeld_moment_muB": -0.01}}, "upper CuAl": {"Al": {"atoms": 6, "mean_bader_charge_e": 1.75, "mean_hirshfeld_moment_muB": 0.0}, "Cu": {"atoms": 5, "mean_bader_charge_e": -0.66, "mean_hirshfeld_moment_muB": 0.0}}}}, "the leads' deeper relaxed planes": {"lower Rh": {"Rh": {"atoms": 22, "mean_bader_charge_e": 0.0, "mean_hirshfeld_moment_muB": -0.04}}, "upper CuAl": {"Cu": {"atoms": 11, "mean_bader_charge_e": -1.37, "mean_hirshfeld_moment_muB": 0.0}, "Al": {"atoms": 10, "mean_bader_charge_e": 1.48, "mean_hirshfeld_moment_muB": 0.0}}}, "net_bader_charge_e_per_nm2": {"lower Rh": -10.1, "upper CuAl": 10.1}}, "notes": ["r²SCAN found moments of up to 0.2 μB in the stack and 0.4 μB in the lower half, counting the slab's far faces. The other methods' single points lost them, so those moments may be an artefact of r²SCAN."], "structure": {"about": "The relaxed slab. Its first 22 atoms and its next 20 are perfect crystal, which the lower and the upper lead continue.", "cell_A": [[6.9824, 0.0, 0.0], [0.2566, 9.7497, 0.0], [0.0, 0.0, 33.0]], "atoms_A": [["Rh", 2.948, 4.714, 8.7], ["Rh", 2.383, 7.373, 8.7], ["Rh", 1.561, 0.282, 8.7], ["Rh", 0.997, 2.941, 8.7], ["Rh", 0.432, 5.6, 8.7], ["Rh", 6.849, 8.259, 8.7], ["Rh", 6.028, 1.168, 8.7], ["Rh", 5.463, 3.827, 8.7], ["Rh", 4.899, 6.486, 8.7], ["Rh", 4.334, 9.145, 8.7], ["Rh", 3.512, 2.055, 8.7], ["Rh", 1.939, 5.892, 6.5], ["Rh", 1.374, 8.551, 6.5], ["Rh", 0.553, 1.46, 6.5], ["Rh", 6.97, 4.119, 6.5], ["Rh", 6.406, 6.778, 6.5], ["Rh", 5.841, 9.437, 6.5], ["Rh", 5.019, 2.347, 6.5], ["Rh", 4.455, 5.006, 6.5], ["Rh", 3.89, 7.665, 6.5], ["Rh", 3.068, 0.574, 6.5], ["Rh", 2.504, 3.233, 6.5], ["Al", 1.754, 2.366, 23.595], ["Al", 6.68, 5.72, 23.595], ["Al", 4.067, 8.762, 23.595], ["Al", 4.426, 3.563, 23.595], ["Al", 6.065, 1.169, 23.595], ["Cu", 1.883, 7.241, 23.595], ["Cu", 1.932, 4.736, 23.595], ["Cu", 1.576, -0.003, 23.595], ["Cu", 4.202, 6.179, 23.595], ["Cu", 6.546, 8.303, 23.595], ["Al", 5.374, 7.241, 25.622], ["Al", 3.061, 0.845, 25.622], ["Al", 0.448, 3.887, 25.622], ["Al", 1.064, 8.438, 25.622], ["Al", 2.702, 6.044, 25.622], ["Cu", 5.246, 2.366, 25.622], ["Cu", 5.552, 9.61, 25.622], ["Cu", 5.196, 4.872, 25.622], ["Cu", 0.582, 1.304, 25.622], ["Cu", 2.927, 3.429, 25.622], ["Rh", 4.96, 2.351, 13.061], ["Rh", 4.398, 5.02, 13.074], ["Rh", 3.822, 7.677, 13.051], ["Rh", 3.006, 0.587, 13.088], ["Rh", 2.45, 3.243, 13.062], ["Rh", 1.869, 5.902, 13.091], ["Rh", 1.308, 8.563, 13.073], ["Rh", 0.49, 1.465, 13.067], ["Rh", 6.923, 4.127, 13.09], ["Rh", 6.344, 6.783, 13.07], ["Rh", 5.775, 9.455, 13.088], ["Rh", 3.956, 3.536, 10.871], ["Rh", 3.386, 6.194, 10.875], ["Rh", 2.82, 8.857, 10.874], ["Rh", 2.0, 1.761, 10.871], ["Rh", 1.439, 4.422, 10.878], ["Rh", 0.87, 7.083, 10.879], ["Rh", 0.304, 9.738, 10.875], ["Rh", 6.471, 2.651, 10.87], ["Rh", 5.906, 5.304, 10.88], ["Rh", 5.337, 7.972, 10.871], ["Rh", 4.515, 0.876, 10.875], ["Al", 1.279, 8.54, 17.297], ["Al", 2.976, 0.749, 17.358], ["Al", 0.101, 3.971, 17.258], ["Al", 5.713, 9.438, 17.251], ["Al", 4.545, 5.023, 17.2], ["Cu", 5.078, 2.357, 17.526], ["Cu", 3.754, 7.686, 17.457], ["Cu", 6.494, 3.395, 19.561], ["Cu", 0.517, 1.421, 17.514], ["Cu", 2.632, 3.292, 17.469], ["Al", 1.734, 2.304, 19.558], ["Al", 6.747, 5.848, 19.644], ["Al", 4.073, 8.796, 19.648], ["Al", 4.116, 3.584, 19.509], ["Al", 5.979, 1.033, 19.519], ["Cu", 1.943, 7.242, 19.456], ["Cu", 1.875, 4.71, 19.534], ["Cu", 1.793, 9.718, 19.51], ["Cu", 4.27, 6.233, 19.434], ["Cu", 6.586, 8.322, 19.467], ["Al", 5.373, 7.234, 21.576], ["Al", 3.03, 0.852, 21.59], ["Al", 0.452, 3.89, 21.744], ["Al", 1.058, 8.406, 21.546], ["Al", 2.74, 6.038, 21.522], ["Cu", 5.207, 2.36, 21.548], ["Cu", 5.541, 9.603, 21.572], ["Cu", 5.17, 4.858, 21.484], ["Cu", 0.538, 1.288, 21.56], ["Cu", 2.894, 3.413, 21.6], ["Cu", 6.221, 6.88, 17.457], ["Al", 1.941, 5.907, 17.29], ["Rh", 6.783, 8.258, 15.299], ["Rh", 1.495, 0.302, 15.331], ["Rh", 5.441, 3.795, 15.29], ["Rh", 4.242, 9.156, 15.329], ["Rh", 2.9, 4.707, 15.306], ["Rh", 3.492, 2.083, 15.292], ["Rh", 2.331, 7.389, 15.285], ["Rh", 5.985, 1.203, 15.293], ["Rh", 1.004, 2.895, 15.278], ["Rh", 4.836, 6.538, 15.24], ["Rh", 0.354, 5.622, 15.399]]}, "run_times": ["r²SCAN relaxation of a bulk crystal, in our DFT code, 2 runs (1 to 10 atoms): 4 to 211 s each on 8 vCPUs (AMD EPYC).", "r²SCAN relaxation of the bulk crystals on their common plane lattice, in our DFT code (10 atoms): 126 s on 16 vCPUs (AMD EPYC).", "search for the stack's forms with the learned potentials PET-MAD-XS and PET-MAD, 4 runs (107 atoms): 589 to 953 s each on 16 vCPUs (AMD EPYC, Intel Xeon).", "r²SCAN relaxation of the stack, in our DFT code, 7 runs (105 to 109 atoms): 342 to 962 s each on 16 vCPUs (AMD EPYC, Intel Xeon).", "r²SCAN single point of a strained bulk crystal, in our DFT code (10 atoms): 312 s on 16 vCPUs (AMD EPYC).", "r²SCAN single point, in our DFT code, 3 runs (50 to 107 atoms): 363 to 4,874 s each on 16 vCPUs (AMD EPYC, Intel Xeon).", "r²SCAN relaxation of one of the parted halves, in our DFT code, 2 runs (50 to 55 atoms): 72 to 219 s each on 16 vCPUs (Intel Xeon).", "PBEsol relaxation of a bulk crystal, in our DFT code (1 atoms): 9 s on 8 vCPUs (AMD EPYC).", "PBEsol relaxation of a bulk crystal, in our DFT code (10 atoms): 85 s on 16 vCPUs (AMD EPYC).", "PBEsol single point, in our DFT code, 2 runs (50 to 55 atoms): 243 to 517 s each on 16 vCPUs (Intel Xeon).", "RPBE relaxation of a bulk crystal, in our DFT code (1 atoms): 6 s on 8 vCPUs (AMD EPYC).", "RPBE relaxation of a bulk crystal, in our DFT code (10 atoms): 83 s on 16 vCPUs (AMD EPYC).", "RPBE single point, in our DFT code, 2 runs (50 to 55 atoms): 194 to 417 s each on 16 vCPUs (Intel Xeon).", "PBEsol single point, in our DFT code (107 atoms): 21 s on one H100.", "RPBE single point, in our DFT code (107 atoms): 22 s on one H100.", "PBEsol single point of a strained bulk crystal, in our DFT code (10 atoms): 261 s on 16 vCPUs (Intel Xeon).", "RPBE single point of a strained bulk crystal, in our DFT code, in which at least one calculation stopped for want of memory, 2 runs: 188 to 262 s each on 16 vCPUs (Intel Xeon).", "RPBE single point of a strained bulk crystal, in our DFT code (10 atoms): 27 s on one H100.", "r²SCAN transmission in our DFT code (212 atoms): 106 s on one H100.", "PBEsol transmission in our DFT code (212 atoms): 81 s on one H100.", "LAK transmission in our DFT code (212 atoms): 114 s on one H100."]}